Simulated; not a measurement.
{"formula": "Sr2PtSnO6", "space_group": "P2_1/c", "property": "dielectric response", "method": {"name": "r²SCAN perturbation theory, at 0 K", "program": "dft", "known_error": "In our tests against measurements, in r²SCAN, electronic permittivities over 5, in transition metals' compounds, were typically 16% too high (12 crystals), and static ones under 20 in those compounds were 13% off (10, mostly measured at room temperature)."}, "notes": ["In our tests on crystals that have gaps under 1.5 eV and no Pb or Bi, the electronic permittivity was up to 40% off.", "The indices and the reflectance, at normal incidence, hold well below the gap and above the vibrations, and the polarisability is by Clausius and Mossotti's relation. A single permittivity is a mean over directions, and the single index and the reflectance follow from the mean electronic permittivity. The principal indices are listed lowest first, and the birefringence is their spread.", "Tensors have x along a and y in the plane of a and b, and a Born tensor is that of the atom at its site's listed position, with a row for each direction of the field. An element's sites are numbered in the structure's order.", "The listed frequencies are harmonic, at Γ and transverse, with each degenerate set given once. Stability away from Γ wasn't calculated.", "The values leave out spin–orbit coupling.", "The remaining notes are on the crystal's structure and ground state.", "In our tests on compounds of Rh, Ir, Pd, Pt or Au with oxygen or a halogen, the gap in r²SCAN was typically 30 to 50% narrower than HSE06's, which may itself be too wide."], "caution": "Some of these results are doubtful; see the notes after them.", "values": {"static_permittivity": 14.4, "electronic_permittivity": 5.82, "ionic_permittivity": 8.59, "refractive_index": 2.41, "principal_refractive_indices": [2.407, 2.41, 2.422], "birefringence": 0.015, "reflectance_below_the_gap": 0.171, "electronic_polarisability_Å3_per_formula_unit": 18.9, "static_permittivity_tensor": [[13.8, 0, 0], [0, 14.9, 0], [0, 0, 14.6]], "electronic_permittivity_tensor": [[5.85, 0, -0.03], [0, 5.79, 0], [-0.03, 0, 5.82]], "born_charges_e": [{"site": "Sr", "mean": 2.53, "tensor": [[2.59, 0.17, -0.06], [0.22, 2.51, -0.03], [0.03, -0.08, 2.5]]}, {"site": "Pt", "mean": 2.91, "tensor": [[2.99, 0.28, -0.5], [-0.26, 2.83, -0.07], [0.45, 0.03, 2.92]]}, {"site": "Sn", "mean": 5.29, "tensor": [[5.3, 0.54, 0.85], [-0.54, 5.31, -0.03], [-0.77, -0.17, 5.27]]}, {"site": "O1", "mean": -2.2, "tensor": [[-2.4, 1.06, 0.07], [1.15, -2.75, -0.21], [0.12, -0.19, -1.45]]}, {"site": "O2", "mean": -2.22, "tensor": [[-2.73, -1.11, 0.08], [-1.08, -2.46, 0.02], [0.21, 0.05, -1.47]]}, {"site": "O3", "mean": -2.21, "tensor": [[-1.61, 0.01, -0.27], [0.07, -1.36, -0.05], [-0.2, -0.02, -3.67]]}], "infrared_active_frequencies_cm-1": [96, 114, 120, 122, 132, 148, 148, 156, 158, 202, 230, 234, 238, 239, 241, 247, 254, 258, 260, 287, 299, 371, 379, 384, 393, 393, 424, 588, 593, 603, 608, 609, 612], "permittivity_that_each_adds": [0.01, 0.08, 0.22, 0.13, 0.1, 0.92, 0.42, 0.63, 0.25, 0.06, 0.1, 0.44, 0.72, 0.09, 0.66, 0.07, 0.05, 0.1, 0.0, 0.67, 0.01, 0.0, 0.45, 0.41, 0.27, 0.0, 0.08, 0.02, 0.57, 0.03, 0.53, 0.01, 0.49], "other_optical_frequencies_cm-1": [99, 118, 128, 138, 143, 148, 160, 164, 183, 209, 246, 288, 310, 331, 354, 382, 390, 414, 636, 637, 641, 674, 724, 727], "highest_polar_longitudinal_frequency_cm-1": 705}, "structure": {"cell": {"a": 5.677, "b": 5.655, "c": 9.794, "beta": 125.27}, "sites": [["Sr", "4e", 0.2429, 0.0323, 0.7491], ["Pt", "2a", 0, 0, 0], ["Sn", "2d", 0.5, 0, 0.5], ["O", "4e", 0.1748, 0.2162, 0.462], ["O", "4e", 0.2453, 0.7132, 0.4616], ["O", "4e", 0.3209, 0.0115, 0.2483]], "relaxed_in": "r²SCAN", "starting_structure": "a calculated one from the Alexandria database"}, "ground_state": {"method": "r²SCAN", "program": "dft", "energy_above_hull_meV_per_atom": 31, "magnetic_order": "none"}, "notes_on_the_results": {"notes": ["The k-mesh may be coarse for the vibrations. It wasn't refined further, since a small error in their forces would change the static permittivity by under 4%.", "The least direct gap is only 1.17 eV in r²SCAN, whose gaps are usually too narrow, so the electronic permittivity and the figures that grow with it may be too large. In our tests r²SCAN's ε∞ was 7% above measurement in GaAs, but 29% in Cu₂O, whose band edge has d states.", "Of the 8.59 that the ions add to the mean permittivity, 0.92 comes from the vibration at 148 cm⁻¹ (kinetic energy 66% Sr and 21% Pt) and 0.72 from that at 238 cm⁻¹ (57% Sn, 30% O and 12% Pt). The lowest vibration that adds 0.1 or more is at 120 cm⁻¹ (74% Sr and 19% Sn), and adds 0.22. The polar vibrations' mean frequency, weighted by what each adds and taken over inverse squares, is 213 cm⁻¹.", "The lowest optical vibration's kinetic energy is 51% Sr, 23% Pt, 14% Sn and 12% O, and the highest one's 100% O.", "The structure's symmetry forbids piezoelectricity."]}, "run_times": {"this_property": ["r²SCAN DFPT Γ-point phonons, permittivity and Born charges with their ground state (20 atoms, 96 k-points, further k-points of its own for the field's response): 3.0 min on 16 vCPUs (Intel Xeon)."]}}